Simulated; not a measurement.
{"material": "amorphous Sn₆₁Zn₂₄Ga₁₅ oxide", "family": "amorphous oxide semiconductors", "design": {"base": "Sn", "second": "Ga", "second_percent": 15, "third": "Zn", "third_percent": 24, "fourth": null, "fourth_percent": 0}, "nominal_atomic_percent": {"Ga": 5.59, "O": 62.76, "Sn": 22.72, "Zn": 8.94}, "method": "One cell of this glass, which learned potentials quenched from the melt and DFT then relaxed. One cell's values scatter about the glass's. Springs kept the hot anions from pairing. So fast a quench leaves more disorder than a real glass has, and the composition may really crystallise or unmix. VASP then calculated the cells in r²SCAN+rVV10 at one k-point, without spin. A cell counts as relaxed if no force is over 0.15 eV/Å. A learned potential proposes how the ions follow a strain or a field, and directions in which it slides are pinned. That can leave one cell's modulus a fifth too high. The moduli are Voigt's averages, an upper bound. Neighbours are counted within 1.32 times the cation's usual distance to its three nearest anions, and their means are over the cations. The mean bond length averages each kind of bond's median. The formation energy is from the elements' crystals and molecules, whose runs had their own cutoff and k-meshes, with no correction. The electrons' responses are plain r²SCAN's. The spectrum is of independent electrons on a finer mesh, with the empty bands raised by HSE06's shift. Tauc's line is fitted where α is 30,000 to 200,000 per cm, and no gap is given where it ends well below the cells' lowest transitions. The index is at 633 nm, from ε∞ in a finite field, with that spectrum's dispersion.", "check_against_measurements": {"summary": "Against measurements on dense films and bulk glasses of oxides and oxynitrides, this method's mean error, and its root-mean-square error in a change, were: density 1% low and 5% (45 cases); Young's modulus 18% low and 21% (29 cases); index 1% high and 3% (34 cases); dielectric constant κ 3% low and 37% (76 cases); Tauc gap 13% low and 23% (31 cases, and 1 with no value). Over amorphous materials of all sorts, they were 1% high and 2% for 50 bond lengths, and 1% high and 13% for 53 coordination numbers. No formation energy or thermal conductivity was compared.", "properties": {"density": {"bar": "met", "least_change_taken_as_resolved": "12%"}, "Young's modulus": {"bar": "missed, with an error in a change of 21% (23% among films), against a bar of 11% and 64% for predicting no change", "least_change_taken_as_resolved": "26%"}, "refractive index": {"bar": "missed, with an error in a change of 4.1% among films, against a bar of 3.5% and 19% for predicting no change", "least_change_taken_as_resolved": "7%"}, "dielectric constant κ": {"bar": "missed, with an error in a change of 37% (45% among films), against a bar of 15% and 90% for predicting no change", "least_change_taken_as_resolved": "57%"}, "mean bond length": {"bar": "missed, with an error in a change of 2.7% among films, against a bar of 2% and 22% for predicting no change", "least_change_taken_as_resolved": "4%"}, "mean coordination number": {"bar": "missed, with an error in a change of 13% (15% among films), against a bar of 10% and 69% for predicting no change", "least_change_taken_as_resolved": "17%"}}}, "atoms_in_the_cell": {"Ga": 6, "O": 64, "Sn": 23, "Zn": 9}, "density_g_per_cm3": 6.242, "youngs_modulus_gpa": 124.884, "mean_coordination": 5.342, "mean_bond_length_angstrom": 2.026, "formation_energy_ev_per_atom": -1.755, "bulk_modulus_gpa": 117.786, "shear_modulus_gpa": 47.187, "failures": [], "structure_from_the_learned_potential": {"cubic_cell_side_angstrom": 10.827, "positions_angstrom": {"Ga": [[9.561, 10.355, 3.878], [4.41, 1.856, 5.547], [6.189, 7.867, 0.856], [3.928, 10.507, 0.919], [8.248, 10.394, 1.008], [4.425, 3.915, 3.125]], "O": [[9.059, 2.499, 9.131], [2.395, 8.754, 4.237], [7.334, 8.508, 8.01], [3.983, 3.596, 4.886], [4.772, 4.578, 10.197], [3.49, 0.277, 5.509], [3.24, 4.756, 7.552], [0.211, 7.194, 3.201], [10.397, 5.689, 0.963], [6.138, 2.548, 9.292], [2.19, 0.948, 1.329], [0.257, 1.643, 7.546], [8.963, 9.247, 2.441], [6.29, 8.498, 2.747], [4.205, 10.517, 2.794], [2.814, 2.359, 9.403], [9.353, 1.396, 3.911], [4.614, 1.362, 0.282], [5.442, 9.03, 5.143], [7.072, 0.554, 2.105], [0.993, 10.366, 9.755], [8.743, 5.002, 7.155], [7.492, 3.91, 4.295], [8.999, 6.666, 9.114], [1.468, 1.529, 4.761], [7.897, 8.807, 0.064], [2.928, 3.903, 2.088], [8.081, 2.005, 6.748], [2.081, 4.731, 10.546], [1.494, 4.698, 4.34], [7.497, 6.48, 1.253], [0.533, 10.348, 2.988], [5.404, 9.514, 0.204], [0.444, 2.659, 10.517], [9.755, 7.035, 5.825], [2.406, 7.24, 9.671], [0.279, 4.512, 8.031], [5.89, 1.363, 4.591], [5.899, 0.04, 8.176], [4.544, 7.127, 1.452], [7.211, 6.96, 5.286], [3.929, 6.812, 5.082], [9.914, 0.355, 0.529], [2.151, 6.567, 1.51], [3.618, 10.255, 9.37], [10.03, 3.784, 5.371], [5.786, 3.245, 2.106], [9.174, 10.564, 8.603], [8.89, 5.762, 3.224], [7.812, 10.147, 4.749], [0.195, 3.497, 2.264], [10.509, 8.344, 0.373], [7.462, 0.687, 10.458], [8.052, 3.442, 0.991], [1.44, 6.691, 6.352], [2.532, 9.226, 0.966], [1.812, 9.523, 6.829], [4.567, 2.356, 7.311], [5.548, 5.443, 3.209], [0.155, 8.106, 8.447], [6.137, 5.388, 7.326], [5.675, 7.177, 9.836], [10.463, 9.725, 5.396], [4.049, 8.386, 7.686]], "Sn": [[8.517, 5.407, 5.198], [4.411, 1.24, 9.023], [5.079, 4.136, 8.281], [9.315, 7.319, 1.857], [2.121, 8.981, 8.729], [0.594, 8.022, 5.018], [7.583, 1.162, 8.501], [0.757, 10.147, 1.037], [2.832, 5.272, 5.702], [6.088, 10.403, 3.618], [0.079, 2.642, 4.025], [1.021, 5.335, 2.516], [6.506, 2.055, 0.695], [7.3, 4.706, 2.382], [2.319, 2.777, 0.52], [9.698, 3.18, 7.291], [10.414, 6.32, 7.604], [9.171, 8.662, 9.349], [5.485, 9.022, 9.017], [5.644, 7.187, 4.131], [10.549, 1.084, 9.471], [3.591, 9.122, 5.873], [3.672, 6.098, 10.814]], "Zn": [[1.92, 3.968, 8.748], [2.383, 0.166, 3.584], [7.54, 8.791, 6.074], [3.018, 8.066, 2.435], [7.145, 6.441, 8.499], [0.854, 0.325, 6.221], [7.701, 2.019, 4.809], [0.833, 6.776, 10.723], [9.885, 3.724, 0.516]]}}, "structure_relaxed_by_dft": {"cubic_cell_side_angstrom": 10.82, "positions_angstrom": {"Ga": [[9.553, 10.35, 3.88], [4.392, 1.859, 5.542], [6.19, 7.86, 0.85], [3.919, 10.498, 0.918], [8.239, 10.386, 1.012], [4.414, 3.925, 3.129]], "O": [[9.056, 2.503, 9.136], [2.39, 8.73, 4.233], [7.339, 8.509, 8.006], [3.968, 3.611, 4.898], [4.774, 4.571, 10.198], [3.496, 0.26, 5.523], [3.249, 4.769, 7.558], [0.204, 7.191, 3.191], [10.384, 5.685, 0.949], [6.145, 2.555, 9.293], [2.193, 0.936, 1.31], [0.26, 1.648, 7.54], [8.957, 9.235, 2.447], [6.294, 8.503, 2.74], [4.195, 10.493, 2.796], [2.813, 2.352, 9.388], [9.348, 1.402, 3.905], [4.614, 1.363, 0.275], [5.444, 9.035, 5.142], [7.055, 0.559, 2.1], [0.998, 10.36, 9.743], [8.737, 4.999, 7.157], [7.477, 3.908, 4.298], [8.994, 6.657, 9.106], [1.489, 1.543, 4.775], [7.886, 8.789, 0.067], [2.903, 3.88, 2.101], [8.078, 2.001, 6.747], [2.087, 4.725, 10.54], [1.489, 4.728, 4.343], [7.491, 6.465, 1.254], [0.539, 10.346, 2.989], [5.397, 9.506, 0.19], [0.452, 2.654, 10.513], [9.744, 7.029, 5.823], [2.41, 7.225, 9.649], [0.279, 4.512, 8.03], [5.868, 1.383, 4.563], [5.902, 0.042, 8.169], [4.545, 7.121, 1.453], [7.215, 6.96, 5.274], [3.937, 6.821, 5.108], [9.908, 0.355, 0.528], [2.154, 6.554, 1.516], [3.611, 10.251, 9.339], [10.028, 3.779, 5.373], [5.77, 3.251, 2.095], [9.169, 10.56, 8.605], [8.896, 5.748, 3.225], [7.804, 10.16, 4.75], [0.171, 3.497, 2.266], [10.498, 8.344, 0.371], [7.454, 0.684, 10.449], [8.044, 3.447, 0.984], [1.439, 6.693, 6.363], [2.528, 9.204, 0.945], [1.814, 9.515, 6.828], [4.572, 2.357, 7.308], [5.543, 5.449, 3.215], [0.156, 8.101, 8.441], [6.151, 5.356, 7.303], [5.675, 7.162, 9.817], [10.452, 9.714, 5.403], [4.056, 8.37, 7.678]], "Sn": [[8.508, 5.402, 5.198], [4.412, 1.238, 9.015], [5.081, 4.133, 8.28], [9.31, 7.31, 1.852], [2.115, 8.968, 8.724], [0.584, 8.008, 5.009], [7.581, 1.162, 8.497], [0.759, 10.14, 1.036], [2.83, 5.28, 5.709], [6.079, 10.404, 3.621], [0.086, 2.635, 4.025], [1.007, 5.328, 2.507], [6.504, 2.062, 0.689], [7.294, 4.703, 2.386], [2.325, 2.773, 0.513], [9.691, 3.182, 7.295], [10.408, 6.319, 7.6], [9.165, 8.654, 9.343], [5.484, 9.012, 9.001], [5.644, 7.198, 4.13], [10.55, 1.083, 9.465], [3.586, 9.095, 5.869], [3.669, 6.093, 10.809]], "Zn": [[1.919, 3.965, 8.735], [2.383, 0.164, 3.593], [7.539, 8.798, 6.073], [3.011, 8.06, 2.437], [7.135, 6.436, 8.486], [0.85, 0.319, 6.223], [7.686, 2.012, 4.809], [0.836, 6.773, 10.71], [9.874, 3.716, 0.498]]}}, "run_times": ["melt and quench on the learned potential PET-MAD-S 1.6 (with VASP's single points, to correct its pressure), 6 runs (97 to 102 atoms): 2,256 to 3,654 s each on 16 vCPUs (AMD EPYC, Intel Xeon).", "r²SCAN+rVV10 relaxation in VASP, 6 runs (97 to 102 atoms): 706 to 2,388 s each on 16 vCPUs (AMD EPYC).", "r²SCAN response to a field in VASP, 4 runs (97 to 102 atoms): 2,075 to 3,176 s each on 16 vCPUs (AMD EPYC, Intel Xeon).", "r²SCAN+rVV10 force constants in VASP, 4 runs (97 to 102 atoms): 1,770 to 10,111 s each on 16 vCPUs (AMD EPYC, Intel Xeon).", "r²SCAN+rVV10 elastic constants in VASP, 6 runs (97 to 102 atoms): 2,271 to 3,653 s each on 16 vCPUs (AMD EPYC).", "HSE06 levels in VASP, 4 runs (97 to 102 atoms): 253 to 410 s each on 16 vCPUs (AMD EPYC, Intel Xeon).", "r²SCAN optical spectrum in VASP, 4 runs (97 to 102 atoms): 1,961 to 3,091 s each on 16 vCPUs (AMD EPYC)."]}